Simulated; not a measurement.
{"formula": "PbAs2O6", "space_group": "P-31m", "property": "lattice thermal conductivity", "of": {"temperature_K": 300}, "method": {"name": "the phonons' Boltzmann equation with three-phonon, four-phonon and isotope scattering, and wave-like tunnelling between branches, on forces from r²SCAN", "program": "The DFT code, phono3py 4.13 and FourPhonon 1.3, with our own scripts for the force constants", "known_error": "In our test of r²SCAN near 300 K on 44 crystals that are bonded in three dimensions, it lay typically 13% above single crystals' measured values and 50% above polycrystals', and one in ten was off by a factor of 2."}, "notes": ["The crystal is taken as perfectly ordered, and any mixing of its elements on one kind of site, as in a solid solution, would usually lower the conductivity, and greatly if their masses differ widely.", "The conductivity is a mean over directions, for the perfect lattice as it is at 0 K, whether or not that survives to this temperature.", "The force constants were fitted to the forces in 100 randomly displaced supercells, with Born charges found by perturbation theory with r²SCAN.", "The strongest bonds set the cubic forces' share, which says little of a loosely held atom.", "The carriers' medians are weighted by the heat that each mode carries, and that of the free path needn't be the product of the other two. These medians follow whichever modes still carry the heat, so more scattering can raise them.", "The carriers' speed along a direction is only its part that way, and the figures that name no direction are of the mean.", "Branches are counted from the lowest at each wavevector.", "The phonons' mesh has 1,089 wavevectors, and a listed mode's share of the heat is that of all its equivalent wavevectors together. The modes nearest Γ also stand for the longer waves that the mesh misses, so their shares, and those of the lowest frequencies, depend on the mesh.", "Tunnelling between branches is in the conductivity, and is left out of the shares of the heat and of the medians.", "Wavevectors q are in the reciprocal axes of the conventional cell.", "The vibrations are calculated without spin–orbit coupling, which can shift them with such heavy atoms.", "The remaining notes are on the crystal's structure and ground state.", "The gap in r²SCAN is typically 20 to 30% too narrow, by our tests.", "With spin–orbit coupling a gap in r²SCAN is usually too narrow, so it needn't be nearer the real one than the gap without."], "values": {"conductivity_W_per_m_K": 8.1, "conductivity_by_axis_W_per_m_K": {"a": 10, "b": 10, "c": 3.4}, "isotopically_pure_conductivity_W_per_m_K": 8.1, "conductivity_in_100_nm_grains_W_per_m_K": 6.2, "conductivity_by_axis_within_one_100_nm_grain_W_per_m_K": {"a": 8.3, "b": 8.3, "c": 2.1}, "frequency_below_which_heat_is_carried_in_100_nm_grains_cm-1": {"50%": 170, "90%": 373}, "percent_of_heat_by_the_lowest_three_branches_in_100_nm_grains": 22, "lattice_thermal_diffusivity_mm2_per_s": 3.5, "isochoric_heat_capacity_MJ_per_m3_K": 2.33, "heat_carriers": {"median_free_path_nm": 13, "median_speed_km_per_s": 3.0, "median_lifetime_ps": 3.3, "percent_of_heat_capacity_that_carries_half_the_heat": 4.8}, "heat_carriers_along_the_best_direction": {"median_speed_km_per_s": 2.5, "median_lifetime_ps": 3.0, "percent_of_heat_capacity_that_carries_half_the_heat": 2.9}, "heat_carriers_along_the_worst_direction": {"median_speed_km_per_s": 2.5, "median_lifetime_ps": 15, "percent_of_heat_capacity_that_carries_half_the_heat": 0.18}, "frequency_below_which_heat_is_carried_cm-1": {"50%": 129, "90%": 357}, "percent_of_heat_by_frequency_cm-1": {"0 to 50": 27, "50 to 100": 16, "100 to 150": 10, "150 to 200": 13, "200 to 250": 11, "250 to 300": 3, "300 to 350": 8, "350 to 400": 5, "400 to 450": 2, "over 450": 4}, "percent_of_heat_by_branch": {"1": 12, "2": 12, "3": 11, "4": 10, "5": 6, "6": 10, "7 to 27": 39}, "modes_that_carry_the_most_heat": [{"branch": 1, "at": "q = (1/11, 0, 1/9)", "equivalent_wavevectors": 12, "frequency_cm-1": 29, "speed_km_per_s": 3.3, "lifetime_ps": 60, "percent_of_heat": 5.2}, {"branch": 3, "at": "q = (1/11, 0, 0)", "equivalent_wavevectors": 6, "frequency_cm-1": 45, "speed_km_per_s": 5.5, "lifetime_ps": 32, "percent_of_heat": 4.3}, {"branch": 2, "at": "q = (1/11, 0, 1/9)", "equivalent_wavevectors": 12, "frequency_cm-1": 29, "speed_km_per_s": 3.0, "lifetime_ps": 61, "percent_of_heat": 4.2}, {"branch": 2, "at": "q = (1/11, 0, 0)", "equivalent_wavevectors": 6, "frequency_cm-1": 26, "speed_km_per_s": 3.4, "lifetime_ps": 64, "percent_of_heat": 3.3}, {"branch": 3, "at": "q = (0, 0, 1/9)", "equivalent_wavevectors": 2, "frequency_cm-1": 33, "speed_km_per_s": 4.8, "lifetime_ps": 49, "percent_of_heat": 1.8}, {"branch": 3, "at": "q = (1/11, 0, 1/9)", "equivalent_wavevectors": 12, "frequency_cm-1": 51, "speed_km_per_s": 4.5, "lifetime_ps": 10, "percent_of_heat": 1.6}, {"branch": 1, "at": "q = (1/11, 0, 0)", "equivalent_wavevectors": 6, "frequency_cm-1": 16, "speed_km_per_s": 2.1, "lifetime_ps": 41, "percent_of_heat": 0.8}, {"branch": 4, "at": "q = (1/11, 0, 4/9)", "equivalent_wavevectors": 12, "frequency_cm-1": 86, "speed_km_per_s": 3.7, "lifetime_ps": 10, "percent_of_heat": 0.8}], "heat_capacity_weighted_anharmonic_linewidth_percent_of_frequency": 1.3, "cubic_forces_at_classical_thermal_displacements_percent_of_harmonic": 11, "four_phonon_percent_of_heat_carrying_phonons_scattering": 8, "tunnelling_percent_of_conductivity": 3}, "structure": {"cell": {"a": 4.889, "c": 5.528}, "sites": [["Pb", "1a", 0, 0, 0], ["As", "2d", "1/3", "2/3", 0.5], ["O", "6k", 0.3841, 0, 0.3127]], "relaxed_in": "r²SCAN", "starting_structure": "a calculated one from the Materials Project"}, "ground_state": {"method": "r²SCAN", "program": "dft", "energy_above_hull_meV_per_atom": 0, "magnetic_order": "none"}, "notes_on_the_results": {"notes": ["The conductivity would be 10% higher without four-phonon scattering, and 1% lower in the relaxation-time approximation.", "Our own correction for the longest sound waves, which phono3py's mesh samples poorly, gives 8% of the conductivity.", "The grains' walls are taken to scatter every phonon. The conductivity in grains includes 0.23 W/(m K) of tunnelling, which was calculated again with the walls' scattering added to the modes' widths. The values by axis within one grain include tunnelling.", "By the fitted force constants, the lowest optical mode at Γ is 82 cm⁻¹, moving the atoms mostly perpendicular to c, with 54% of its kinetic energy on Pb, 27% on As and 18% on O; and the lowest mode of the waves that double the cell, at L, is 53 cm⁻¹, moving the atoms mostly perpendicular to c, with 86% of its kinetic energy on Pb. A mode can be low because its atoms are heavy, so these shares needn't show which atom is held most loosely.", "A separate calculation of its harmonic spectrum, by frozen waves, found no imaginary mode at its own wavevectors."]}, "run_times": {"this_property": ["Drawing of randomly displaced supercells: 1 s on 4 vCPUs (AMD EPYC).", "r²SCAN single point, 102 runs: from 9 s (27 atoms, 12 k-points) to 23 s (45 atoms, 2×2×2 k-mesh) on 4 vCPUs (AMD EPYC), summing to 26 min.", "r²SCAN single point, 2 runs (45 atoms, 12 k-points): 7 to 10 s each on 16 vCPUs (AMD EPYC).", "r²SCAN DFPT permittivity and Born charges with their ground state (9 atoms, 81 k-points, further k-points of its own for the field's response): 19 s on 4 vCPUs (AMD EPYC).", "phono3py and FourPhonon, phonon Boltzmann transport with three-phonon scattering and randomly sampled four-phonon processes, after a fit of force constants to given forces (9 atoms, 1,089 three-phonon q-points): 4.5 min on 16 vCPUs (AMD EPYC).", "Together these used 3.1 vCPU-hours."]}}